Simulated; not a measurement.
{"material": "rutile TiO₂ with 4 In for Ti and 2 O vacancies in 8 formula units, in the lowest arrangement found, stress-free", "wanted": "its energy against competing phases", "series": ["rutile TiO₂ with 4 M for Ti and 2 O vacancies in 8 formula units, in the lowest arrangement found, stress-free: M changes", "rutile TiO₂ with n times 2 In for Ti and 1 O vacancy, in the lowest arrangement found, stress-free: the share changes", "rutile TiO₂ with 4 In for Ti in 8 formula units, made neutral, in the lowest arrangement found, stress-free: what makes it neutral changes"], "method": "Plane-wave PAW DFT in VASP 6.6.1 (a patched build, r10), at 0 K and without spin, in a neutral periodic cell, Ti₄In₄O₁₄. It has a cutoff of 600 eV, mostly the GW potentials, a correction for Pulay stress, and 16 k-points, moved a quarter of a step off Γ. The learned potential PET-MAD relaxed all 228 distinct arrangements of the added and missing atoms. It then searched for distortions from 222 shaken starts, and PBEsol relaxed its lowest 3 minima and went on from the lowest. The arrangements had two searches, of which the second and longer favoured symmetric ones, and replaced the first only if PBEsol put it 3 meV per formula unit lower. As the cell repeats, its added In atoms form an endless network of sites under 4.7 Å apart. Each functional relaxed the atoms and the lattice itself, and went on downhill wherever a vibration at Γ was unstable, alone or with a strain, whose stiffness was taken from the learned potential. So only distortions with this cell's period were tried. Each other phase has its own search and relaxations, in a cell and on a k-mesh of its own. The α-PbO₂-type and brookite cells had no test of their vibrations in DFT. HSE06's energies are for the r²SCAN+rVV10 structures, as PBEsol's on a fine k-mesh plus the hybrid's change from it on a coarse one.", "definitions": "A formula unit is that of the undoped host, TiO₂, with its share of any added or missing atoms. Energies have no zero-point or thermal part, and no surfaces. A cell's framework is the bonds of the cations on Ti's sites, up to 1.3 times each one's mean length. The cell counts as its phase while it keeps most of the ideal framework's bonds, gains few others, and keeps roughly its shape, so it may be tilted, distorted, or rebuilt around a dopant. Coordinations are Hoppe's effective ones.", "known_errors": ["Against measurements, where the first method is judged by marks that were set beforehand.", "The enthalpy from undoped rutile to anatase, brookite and α-PbO₂-type TiO₂, in r²SCAN+rVV10, PBEsol, the LDA and HSE06: 3 changes are off by 169%, 287%, 240% and 305% of their mean size (mark 50%); the sign is right in 0, 0, 0 and 0 of 3 (mark 100%). That misses.", "Every method here puts undoped anatase, brookite and α-PbO₂-type TiO₂ below rutile, though all three are measured to lie above it.", "In four cases, finer k-meshes moved these energies by up to 1.5 meV per formula unit (6% of that difference), and HSE06's by up to 4 meV (1% of that one).", "A doped cell is one arrangement, and not an average over them. So the arrangement, and the cell's shape, can decide the sign of a change, and of a trend with the share.", "The learned potential slightly favours polar forms. Of the first 135 cells that were searched again from another seed, two ended lower, by 1 and 4 meV per formula unit. "], "doubts": ["Some of these results are doubtful; see the notes after them."], "the anatase phase's energy over the rutile one's, in meV per formula unit": {"r²SCAN+rVV10": -277.1, "PBEsol": -279.2, "LDA": -261.6, "HSE06": -328.5, "methods_agree_on_the_sign": "yes"}, "the α-PbO₂-type phase's energy over the rutile one's, in meV per formula unit": {"PBEsol": -191.5, "methods_agree_on_the_sign": "only one method"}, "the brookite phase's energy over the rutile one's, in meV per formula unit": {"r²SCAN+rVV10": -162.8, "PBEsol": -158.6, "LDA": -163.1, "HSE06": -168.3, "methods_agree_on_the_sign": "yes"}, "changes": {"from": "rutile TiO₂, stress-free", "the anatase phase's energy over the rutile one's, in meV per formula unit": {"r²SCAN+rVV10": -272.8, "PBEsol": -216.4, "LDA": -227.0, "HSE06": -237.2, "methods_agree_on_the_sign": "yes"}, "the α-PbO₂-type phase's energy over the rutile one's, in meV per formula unit": {"PBEsol": -169.1, "methods_agree_on_the_sign": "only one method"}, "the brookite phase's energy over the rutile one's, in meV per formula unit": {"r²SCAN+rVV10": -147.1, "PBEsol": -117.3, "LDA": -131.7, "HSE06": -127.5, "methods_agree_on_the_sign": "yes"}}, "each_phase_in_r²SCAN+rVV10": {"rutile": {"space_group": "Imma", "a_b_c_A": [4.726, 4.726, 3.19], "volume_per_formula_unit_A3": 35.48, "mean_bond_A_and_coordination": {"In": [2.135, 5.5], "Ti": [1.879, 4.5]}, "framework's_bonds": {"ideal": 42, "lost": 0, "new": 0}, "largest_shift_from_an_ideal_site_A": 0.28, "HSE06_gap_eV": 4.48}, "anatase": {"space_group": "C2/m", "a_b_c_A": [3.592, 4.001, 10.727], "volume_per_formula_unit_A3": 37.34, "mean_bond_A_and_coordination": {"Ti": [1.835, 4.1], "In": [2.17, 5.9]}, "framework's_bonds": {"ideal": 42, "lost": 2, "new": 4}, "largest_shift_from_an_ideal_site_A": 1.24, "HSE06_gap_eV": 4.92}, "α-PbO₂-type": {"no_value": {"r²SCAN+rVV10": "In r²SCAN+rVV10 it relaxed into another structure. Its framework lost 0 of its 42 bonds and gained 6, and its cell stretched 54% more one way than another.", "LDA": "In the LDA it relaxed into another structure. Its framework lost 0 of its 42 bonds and gained 6, and its cell stretched 54% more one way than another.", "HSE06": "In r²SCAN+rVV10 it relaxed into another structure. Its framework lost 0 of its 42 bonds and gained 6, and its cell stretched 54% more one way than another."}}, "brookite": {"space_group": "P1", "a_b_c_A": [10.43, 5.181, 5.322], "volume_per_formula_unit_A3": 35.4, "mean_bond_A_and_coordination": {"In": [2.155, 5.6], "Ti": [1.879, 4.5]}, "framework's_bonds": {"ideal": 42, "lost": 3, "new": 6}, "largest_shift_from_an_ideal_site_A": 1.35, "HSE06_gap_eV": 4.56}}, "notes_on_the_results": {"doubts": ["From some starts the learned potential relaxed the rutile cell into another structure, which it put about 250 meV per formula unit lower, so that cell is probably only metastable.", "The anatase cell is partly rebuilt, since its framework has 4 bonds that the ideal phase lacks.", "From some starts the learned potential relaxed the α-PbO₂-type cell into another structure, which it put about 136 meV per formula unit lower, so that cell is probably only metastable.", "From some starts the learned potential relaxed the brookite cell into another structure, which it put about 52 meV per formula unit lower, so that cell is probably only metastable.", "The brookite cell is partly rebuilt, since its framework has 6 bonds that the ideal phase lacks.", "The brookite cell is at the edge of what counts as that phase, since in r²SCAN+rVV10, PBEsol and the LDA its bonds or its shape have changed by more than the search itself allowed."]}, "run_times": ["a search with the learned potential PET-MAD, 4 runs (22 atoms): 216 to 524 s each on 16 vCPUs (AMD EPYC, Intel Xeon).", "a search with the learned potential PET-MAD, 4 runs (22 atoms): 245 to 547 s each on 32 vCPUs (AMD EPYC).", "PBEsol relaxation in VASP, 17 runs (22 atoms): 75 to 520 s each on 16 vCPUs (AMD EPYC, Intel Xeon).", "PBEsol forces on displaced atoms in VASP, 4 runs (22 atoms): 938 to 1,690 s each on 16 vCPUs (AMD EPYC, Intel Xeon).", "r²SCAN+rVV10 relaxation in VASP, 5 runs (22 atoms): 380 to 1,247 s each on 16 vCPUs (AMD EPYC, Intel Xeon).", "PBEsol permittivity and Born charges by perturbation theory in VASP, 3 runs (22 atoms): 1,142 to 1,969 s each on 16 vCPUs (AMD EPYC, Intel Xeon).", "r²SCAN+rVV10 forces on displaced atoms in VASP, 6 runs (22 atoms): 565 to 1,839 s each on 16 vCPUs (AMD EPYC).", "LDA relaxation in VASP, 4 runs (22 atoms): 112 to 427 s each on 16 vCPUs (AMD EPYC, Intel Xeon).", "LDA forces on displaced atoms in VASP, 3 runs (22 atoms): 129 to 1,008 s each on 16 vCPUs (AMD EPYC, Intel Xeon).", "r²SCAN+rVV10 relaxation under constant forces in VASP (22 atoms): 1,473 s on 16 vCPUs (AMD EPYC).", "r²SCAN+rVV10 levels on a fine mesh in VASP (22 atoms): 739 s on 16 vCPUs (AMD EPYC).", "PBEsol relaxation under constant forces in VASP (22 atoms): 373 s on 16 vCPUs (AMD EPYC).", "PBEsol levels on a fine mesh in VASP, 4 runs (22 atoms): 230 to 326 s each on 16 vCPUs (AMD EPYC).", "LDA permittivity and Born charges by perturbation theory in VASP (22 atoms): 1,693 s on 16 vCPUs (AMD EPYC).", "LDA relaxation under constant forces in VASP (22 atoms): 342 s on 16 vCPUs (AMD EPYC).", "LDA levels on a fine mesh in VASP (22 atoms): 263 s on 16 vCPUs (AMD EPYC).", "HSE06 single point in VASP, 3 runs (22 atoms): 602 to 791 s each on 32 vCPUs (AMD EPYC).", "dielectric-dependent hybrid single point in VASP (22 atoms): 500 s on 32 vCPUs (AMD EPYC).", "a relaxation with the learned potential PET-MAD, 4 runs (22 atoms): 44 to 63 s each on 8 vCPUs (AMD EPYC)."]}